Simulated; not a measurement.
{"formula": "V3NiRu2", "space_group": "Cmmm", "property": "plasma frequency and Fermi velocity", "method": {"name": "r²SCAN", "program": "The DFT code and BoltzTraP2 26.3.1", "known_error": "In our tests on 28 metals, its plasma frequencies missed the measured ones by 13% in the median and were mostly too high, most of all in the magnets Fe and FeSn, at 1.7 and 2.6 times the measured."}, "notes": ["BoltzTraP2 interpolated the bands from 2134 irreducible k-points. The sums over the Fermi surface are at 300 K, without spin–orbit coupling. The plasma frequency is Drude's, unscreened. All electrons are taken to have one mean free path λ, which isn't calculated. Correlations that make electrons heavier are left out.", "These are the figures of the magnetic order that is given, and can change much with that order.", "The remaining notes are on the crystal's structure and ground state.", "r²SCAN can give a metal moments that are too large, or that the real one lacks, and can choose the wrong order."], "values": {"plasma_frequency_eV": 2.14, "rms_fermi_velocity_1e5_m_per_s": 1.77, "resistivity_times_mean_free_path_1e-16_ohm_m2": 20.9, "lowest_plasma_frequency_eV": 1.9, "highest_plasma_frequency_eV": 2.55, "resistivity_times_mean_free_path_along_best_axis_1e-16_ohm_m2": 14.5, "resistivity_times_mean_free_path_along_worst_axis_1e-16_ohm_m2": 27.9}, "structure": {"cell": {"a": 4.186, "b": 12.789, "c": 5.823}, "sites": [["V", "4k", 0, 0, 0.2598], ["V", "8n", 0, 0.324, 0.2271], ["Ni", "4i", 0, 0.1428, 0], ["Ru", "2b", 0.5, 0, 0], ["Ru", "2c", 0.5, 0, 0.5], ["Ru", "4j", 0, 0.1672, 0.5]], "relaxed_in": "r²SCAN", "starting_structure": "a calculated one from the Alexandria database"}, "ground_state": {"method": "r²SCAN", "program": "dft", "energy_above_hull_meV_per_atom": 79, "magnetic_order": "antiferromagnetic"}, "notes_on_the_results": {"notes": ["The plasma frequency is 2.55 eV along a, 1.92 along b and 1.90 along c, with a root mean square of 2.14. On their own k-mesh, these sums have 0.73 states per eV and atom at the Fermi level.", "The resistivity times λ is 14.5 × 10⁻¹⁶ Ω m² along a, 25.8 along c and 27.9 along b, with a harmonic mean of 20.9."]}, "run_times": {"this_property": ["r²SCAN single point with band energies, 25 runs (24 atoms, 288 k-points, spin-polarised): from 69 s (bands at 160 k-points) to 7.9 min (bands at 209 k-points) on 16 vCPUs, summing to 59 min.", "BoltzTraP2, band interpolation and Boltzmann transport, 5 runs (24 atoms): from 8 s (34 bands, 134 irreducible k-points) to 37 s (34 bands, 2,134 irreducible k-points) on 4 vCPUs (AMD EPYC), summing to 80 s.", "Together these used 16 vCPU-hours."]}}